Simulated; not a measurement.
{"formula": "In2Te5", "space_group": "Cc", "property": "point defect", "of": {"defect": "Te vacancy", "site": ["Te", "4a", 0.4879, 0.2701, 0.7404]}, "method": {"name": "HSE06 supercell at one k-point, with the atoms relaxed from where r²SCAN+rVV10 left them after a search in PBEsol, and corrected for its size, with r²SCAN+rVV10's changes of energy in a larger supercell of 112 atoms", "program": "VASP 6.6.1, with our DFT code for the band gap and the permittivities, and pydefect 0.10.1 for the correction", "known_error": "Seven anion vacancies' levels were 0.5 eV from measured ones on average; those tests had no larger supercell and no relaxation in the hybrid."}, "notes": ["An element's sites are numbered in the order in which the structure lists them.", "The remaining notes are on the crystal's structure and ground state.", "Without spin–orbit coupling, a narrow gap in r²SCAN+rVV10 of a compound of Sb, Te, Hg or Tl can be too wide as well as too narrow."], "caution": "Some of these results are doubtful; see the notes after them.", "values": {"host_band_gap_eV": 1.53, "stable_charges": [2, 0, -2], "further_charges_may_be_stable": true, "transition_levels": [{"charges": "+2/0", "above_valence_band_eV": 0.1, "below_conduction_band_eV": 1.43}, {"charges": "0/-2", "above_valence_band_eV": 1.17, "below_conduction_band_eV": 0.36}]}, "structure": {"cell": {"a": 4.333, "b": 16.617, "c": 13.64, "beta": 91.17}, "sites": [["In", "4a", 0, 0.0026, 0], ["In", "4a", 0.0111, 0.3845, 0.1692], ["Te", "4a", 0.0116, 0.0102, 0.7115], ["Te", "4a", 0.024, 0.3065, 0.5897], ["Te", "4a", 0.4674, 0.3408, 0.4366], ["Te", "4a", 0.4879, 0.2701, 0.7404], ["Te", "4a", 0.4957, 0.1026, 0.458]], "relaxed_in": "r²SCAN+rVV10", "starting_structure": "a calculated one from the Materials Project"}, "ground_state": {"method": "r²SCAN+rVV10", "program": "our DFT code", "energy_above_hull_meV_per_atom": 0, "magnetic_order": "none"}, "notes_on_the_results": {"notes": ["Charges from +2 to −2 were calculated, in a supercell of 56 atoms whose images lie 10.5 Å apart. There, at one mean-value k-point, away from Γ, VASP relaxed 46 defect structures with PBEsol, and then, with r²SCAN+rVV10, the best at each charge that the defect held. A relaxation stops, often at its first step in the second functional, once it is predicted to gain under 4 meV more in the first or 8 meV in the second, and that gain is counted. One that runs out of steps may have up to 50 meV left. The size correction (after Kumagai and Oba) uses a static permittivity taken as 12 to 103 by axis. In our DFT code's perturbation theory with r²SCAN a polar vibration is too near zero in frequency to fix the permittivity, and that vibration is taken as real and very soft. Each of three sites of Te had its own search through the charges. The numbers here are for the site Te4, on which the defect costs least in r²SCAN+rVV10, to within 0.1 eV, in mid-gap. Of the five sites that Te has, only three were calculated.", "VASP then relaxed the perfect cell and five of the defect's structures in HSE06, on the same lattice but without dispersion forces. The perfect cell's atoms moved by up to 0.10 Å, which gained 0.22 eV, and the defect's structures were given the same moves beforehand. The valence-band top is the perfect cell's highest level, moved by r²SCAN's step from its k-point to the true top. The gap of 1.53 eV is HSE06's by our DFT code on r²SCAN's structure, plus the 0.20 eV by which relaxing widened it at the cell's k-point. These values leave out spin–orbit coupling, which narrows the ground state's gap by 0.09 eV.", "With r²SCAN+rVV10, VASP also relaxed the states that are stable or nearly so in a larger supercell, of 112 atoms whose images lie 16.6 Å apart, and corrected them likewise. That changed their energies by −0.11 eV at +2, −0.11 eV at +1, −0.12 eV at 0, −0.09 eV at −1 and −0.15 eV at −2. HSE06 wasn't run in that cell, and its energies at those charges are given the same changes.", "As the Fermi level rises through the gap, the defect's charge goes from +2 to 0, then −2. (+2/0) lies 0.10 eV above the valence-band top and 1.43 eV below the conduction-band bottom. It takes more than one electron at once, but there the charge +1 lies 0.08 eV higher, so near that a negative U isn't shown. (0/−2) lies 1.17 eV above the valence-band top and 0.36 eV below the conduction-band bottom. It takes more than one electron at once (negative U), and there the charge −1 lies 0.14 eV higher.", "Counting from the valence-band top, the study from r²SCAN+rVV10's energies, in HSE06's gap of 1.33 eV on r²SCAN's structure, has (+2/0) at 0.07 eV; (0/−1) at 0.96 eV. Not all of that study's levels are settled.", "At a charge of 0, its nearest In (at first 2.73 Å away) moves about 0.2 Å inwards, and its 2 nearest Te (at first 2.82 to 3.28 Å away) move by up to 0.5 Å inwards. At a charge of −2, its nearest In (at first 2.73 Å away) moves about 0.55 Å inwards, and its 2 nearest Te (at first 2.82 to 3.28 Å away) move by 0.2 to 0.6 Å inwards. At a charge of +2, its nearest In (at first 2.73 Å away) moves about 0.1 Å outwards, and its 2 nearest Te (at first 2.82 to 3.28 Å away) move by up to 0.3 Å inwards.", "The defect's own relaxation in HSE06 gained 0.20 eV at +2, 0.10 eV at +1, 0.15 eV at 0, 0.06 eV at −1 and 0.10 eV at −2.", "The following capture's numbers are only for information, and aren't settled, since one of its two states isn't counted as stable. At a charge of −2 the defect can capture a hole from the valence-band top, which frees 1.03 eV. The atoms then move, by 7.3 amu^½ Å in mass-weighted distance, and give 0.30 eV to phonons, so the emission peaks at 0.73 eV. Of that relaxation, 0.06 eV is the correction for the cell's size, mostly for the ions' polarisation beyond it. The motion and its forces are only those within the cell. By the forces that set off that motion, the phonons' mean energy is 9 meV, and so the Huang–Rhys factor is 32. That makes the band 0.13 eV wide at half its height in the cold, and 0.30 eV at 300 K. The two states' parabolas cross 0.43 eV up, which is the classical barrier to capture without light. Any error in HSE06's gap passes into these energies. This capture is at the level (−1/−2), 1.03 eV above the valence-band top and 0.50 eV below the conduction-band bottom. That isn't among the levels above, since the state at a charge of −1 misses being stable by 0.14 eV where it comes nearest. In that state, with one unpaired electron and 72% of the atoms' spin on three Te, its nearest In (at first 2.73 Å away) moves about 0.45 Å inwards, and its 2 nearest Te (at first 2.82 to 3.28 Å away) move about 0.25 Å inwards.", "At a charge of +2 at least one starting structure didn't settle, or rearranged the whole cell, and is left out. That near the valence-band top, and at so high a charge, (+2/0) may not lie in the gap at all, given the error of the correction for the cell's size.", "The levels on the other sites are only for information, and are from r²SCAN+rVV10's energies in the first supercell, counted from HSE06's valence-band top. On Te5 it costs 0.61 eV more in mid-gap, and has (+2/0) at 0.16 eV; (0/−2) at 1.14 eV. On Te1 it costs 0.64 eV more in mid-gap, and has (+2/0) at 0.18 eV; (0/−2) at 1.18 eV."]}, "run_times": {"this_property": ["Our DFT code, r²SCAN single point (14 atoms, 24 k-points): 15 s on 4 vCPUs (AMD EPYC).", "Our DFT code, r²SCAN single point (14 atoms, 96 k-points): 16 s on 16 vCPUs (AMD EPYC).", "Our DFT code, r²SCAN single point with band energies, 3 runs (14 atoms, 24 k-points): from 15 s (bands at 51 k-points) to 18 s (bands at 67 k-points) on 16 vCPUs (AMD EPYC), summing to 50 s.", "Our DFT code, r²SCAN single point with band energies (14 atoms, 45 k-points, bands at 4 k-points): 29 s on 4 vCPUs (AMD EPYC).", "Our DFT code, HSE06 single point with band energies (14 atoms, 45 k-points, bands at 8 k-points): 6.6 min on 32 vCPUs (AMD EPYC).", "Our DFT code, r²SCAN DFPT Γ-point phonons, permittivity and Born charges with their ground state (14 atoms, 81 k-points, 300-point k-mesh for the density and further k-points of its own for the field's response): 8.6 min on 16 vCPUs (AMD EPYC).", "Our DFT code, r²SCAN DFPT Γ-point phonons with their ground state (14 atoms, 180 k-points): 6.0 min on 16 vCPUs (AMD EPYC).", "pydefect, finite-size charge corrections, 59 runs: 2 to 4 s each on 4 vCPUs, summing to 2.9 min.", "Its runs, timed or not, include those on the perfect crystal, and the semilocal search for the defect's structures."]}}